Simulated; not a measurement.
{"fragment": "MoH2(EtCp)2", "formula": "MoC14H20", "covered_by": "CO*, 16 in the cell, or 9.1 a nm²", "abbreviations": {"EtCp": "ethylcyclopentadienyl, C7H9"}, "face": "Mo(110)", "about": "Part of a network of reactions for the thermal atomic layer deposition of Mo on itself. The slab was cut from the crystal at rev-vdW-DF2's lattice (a = 3.149 Å), and is 6.7 Å thick, with its lowest 50% of atoms held. In rev-vdW-DF2's tests of this slab with Cl, CO and an adatom, a finer k-mesh than the energies' moved an energy of adsorption by up to 0.03 eV (1.5%), a wider cell (where the site was the same) by 0.02 eV (0.8%), and more held layers by 0.02 eV (0.9%), where the percentages are of those energies' mean size. ", "method": "Plane-wave PAW DFT in our DFT code. rev-vdW-DF2 made the structures and vibrations, from starts that learned potentials proposed, and r²SCAN+rVV10, optB88-vdW and RPBE are single points on those structures. optB88-vdW is close kin to rev-vdW-DF2, so their agreement shows little. RPBE has no dispersion, so it binds large fragments too weakly, to the slab and to each other. A star marks what is adsorbed. Energies are electronic, with no zero-point energy unless they say so. PET-MAD ran with D3 dispersion. The slab is Mo100, with its lowest 50 atoms held, in a cell of 1.75 nm² by 27.5 Å, with a dipole correction. Its k-mesh is 2×2 shifted for structures and 3×3 for energies, which are extrapolated from a Gaussian smearing of 0.2 eV. Each energy had a search for lower electronic states. rev-vdW-DF2's also tested for a magnet, and the other methods have spin only where it found one. In a bond or a structure the slab's atoms are marked (s) and the layer's (l), and z is from the slab's highest atom under the layer alone. Atoms count as bonded within 1.22 times the sum of their covalent radii plus 0.1 Å, and hollows of different stacking aren't told apart. Wavenumbers are with the slab held still, so by the reduced mass the stretch of a bond to one of its atoms is too low, by up to about half where that atom is much the lighter. The layer is held still too, so the stretch of a heavy atom's bond to one of its light atoms can be several times too low. The layer's copies are spectators, and whatever the equation names is added to them. Every structure has that same count, which stay whole on the slab but are arranged anew, and its energy is taken against the layer alone, as its own search arranged it, which needn't be the lowest way. What is added can squeeze the spectators into the rest of a small cell, which can cost more than on a wide face at this coverage. Only a metal atom that is added, bare or in a complex, may bond to spectators, and not if one of its ligands is their like. Any other bond to one counts as another species, and so as another step. Whether such a layer would form, or last at a process's temperature, isn't tested here.", "the_layer_alone_in_rev-vdW-DF2": {"copies_by_their_bonds": {"C to 1 Mo": 5, "C to 3 Mo": 4, "C to 2 Mo": 3, "C to 2 Mo; O to 1 Mo": 2, "C to 3 Mo; O to 1 Mo": 1, "C to 4 Mo; O to 2 Mo": 1}}, "known_errors": ["Against 9 binding energies of H, O and small molecules on Ru, Rh and Ir, derived from measurements, the mean absolute error was 0.33 eV (29% of the mean size) in rev-vdW-DF2, 0.49 (43%) in r²SCAN+rVV10, 0.33 (29%) in optB88-vdW and 0.29 (25%) in RPBE. In rev-vdW-DF2, all of them were too strong. RPBE's error is mostly that of NH₃ and two alkanes, which it binds too weakly or not at all. In rev-vdW-DF2, 7 differences between them of over 0.2 eV (0.61 on average) were 25% off, and 100% had the right sign. So rev-vdW-DF2 missed our pass mark (0.2 eV and 25%, with differences under 50% off and 85% right in sign). Trends between faces are barely tested. No measured case had a halogen, a precursor or a large ligand, or was on Mo or a compound.", "In all 26 whole reactions that were checked against tabulated enthalpies (of metal halides, carbonyls and RuO₄), all four methods put the way from the gaseous precursor to the film too far uphill, by a mean 1.6 to 1.9 eV a molecule (47% to 57% of the mean size). Their spread doesn't show this error, and how it's shared among the steps is unknown.", "That check is of clean faces. Among spectators only two values were checked, water's binding among O on Ru and CO's barrier to burning among O on Rh (with 0.44 of a layer, against the measured 0.5), and the mean absolute error was 0.18 eV (20% of the mean size) in rev-vdW-DF2, 0.33 (37%) in r²SCAN+rVV10, 0.18 (21%) in optB88-vdW and 0.27 (30%) in RPBE. These are too few for a pass.", "A lower arrangement may exist. A fragment that is no step's reactant has seldom had such a start.", "Of 161 random states and tops on covered faces, a search twice as long from another seed found one lower by over 0.1 eV for 29 (18%), by 1.12 eV at most, and only a higher one for 25. It found one for 1 of the 2 that had none.", "In 14 random cases with no spin in the narrower cells, VASP's r²SCAN+rVV10 gave the saddles' heights over their two ends within 0.008 eV of this program's on average (1.0% of their mean size), and 0.04 eV at worst."], "search": "The learned potential PET-MAD relaxed 56 starts, and then 32 changes to the lowest. The starts brought the free molecule down onto the layer or into a hole in it, or took its poses from the clean face, so a lower form may lie behind a barrier. Some were set aside, as it broke up (2 starts); it bonded to a spectator (1 start). Another learned potential relaxed the lowest again. DFT relaxed 6 of the proposed structures. The given state is from one that was taken from the path of a step.", "reaction": "MoH2(EtCp)2(g) → MoH2(EtCp)2*", "its_energy_eV": {"covered": {"rev-vdW-DF2": -3.35, "r²SCAN+rVV10": -3.8, "optB88-vdW": -3.24, "RPBE": 0.88, "range": "4.68 eV, 166% of their mean size (0.56 eV without RPBE)", "signs": "differ, but only by RPBE's"}, "clean": {"rev-vdW-DF2": -4.77, "r²SCAN+rVV10": -5.22, "optB88-vdW": -4.59, "RPBE": -2.17}}, "rise_from_the_clean_face_eV": {"rev-vdW-DF2": 1.42, "r²SCAN+rVV10": 1.42, "optB88-vdW": 1.35, "RPBE": 3.06, "range": "1.71 eV, 94% of their mean size (0.07 eV without RPBE)", "signs": "agree"}, "entrance": "PET-MAD pressed the molecule through the layer onto the slab and lifted it off in several ways, and DFT relaxed only the highest point of the lowest one or two, with the height of its centre held and springs that keep its bonds from stretching far, which can raise it. A point whose layer then moved by over 0.8 Å is passed over, so the easiest way in may be lower. It lay 4.5 Å from the slab, and at -0.82 eV against the free molecule in rev-vdW-DF2. So no clear barrier over the gas was seen, but the potential may hide one further in. The layer moved by up to 0.4 Å in that relaxation, so a point further in may lie higher.", "in_rev-vdW-DF2": {"bonded": "Mo to 3 Mo; C to 1 Mo; C to 2 Mo (×4); H to 1 Mo (×2); Mo to a spectator's C", "bonded_on_the_clean_face": "Mo to 4 Mo; C to 1 Mo (×3); C to 3 Mo; C to 2 Mo (×2); H to 1 Mo (×2)", "bonds_to_the_slab_Å": {"Mo1–Mo(s)": [2.75, 2.97, 3.06], "C9–Mo(s)": [2.24], "C10–Mo(s)": [2.37, 2.67], "C12–Mo(s)": [2.31, 2.49], "C14–Mo(s)": [2.34, 2.47], "C16–Mo(s)": [2.31, 2.51], "H34–Mo(s)": [1.91], "H35–Mo(s)": [1.93]}, "own_bonds_Å": {"C2–C6": 1.53, "C6–C9": 1.51, "C9–C10": 1.46, "C10–C12": 1.49, "Mo1–C14": 2.53, "C12–C14": 1.49, "Mo1–H15": 2.06, "C9–C16": 1.46, "C14–C16": 1.53, "C18–C22": 1.54, "Mo1–C25": 2.43, "C22–C25": 1.5, "Mo1–C26": 2.34, "C25–C26": 1.44, "Mo1–C28": 2.29, "C26–C28": 1.42, "Mo1–C30": 2.31, "C28–C30": 1.44, "Mo1–C32": 2.39, "C25–C32": 1.42, "C30–C32": 1.42, "Mo1–H34": 1.83, "Mo1–H35": 1.81}, "bader_charge_e": -0.36, "bader_charges_e": {"Mo1": 1.21, "C2": 0.03, "C6": 0.07, "C9": -0.16, "C10": -0.23, "C12": -0.27, "C14": -0.37, "C16": -0.28, "C18": 0.04, "C22": 0.06, "C25": -0.11, "C26": -0.14, "C28": -0.11, "C30": -0.11, "C32": -0.11}, "work_function_eV": {"the_layer_alone": 6.41, "with_it": 5.17}, "wavenumbers_cm-1": "53 64 69 80 86 118 130 135 146 150 188 207 208 216 217 250 257 277 326 335 349 361 374 389 409 453 530 569 589 606 609 646 666 707 772 782 804 811 822 834 850 858 879 900 905 908 940 940 953 966 983 1020 1022 1028 1029 1043 1047 1056 1078 1088 1130 1148 1199 1208 1225 1233 1251 1261 1269 1281 1305 1311 1336 1351 1356 1358 1363 1368 1389 1403 1426 1434 1443 1446 1450 1456 1472 2778 2938 2942 2954 3001 3008 3011 3027 3030 3032 3081 3089 3097 3105 3134 3144 3149 3158", "to_the_nearest_spectators_Å": ["Mo1–C(l) 2.01", "H7–O(l) 2.28", "H17–O(l) 2.29"], "structure_Å": "Mo1 0.00 0.00 2.25; C2 3.20 -4.30 4.61; H3 3.49 -3.24 4.66; H4 2.16 -4.42 4.95; H5 3.85 -4.86 5.30; C6 3.39 -4.85 3.19; H7 3.20 -5.93 3.20; H8 4.44 -4.71 2.90; C9 2.47 -4.21 2.18; C10 1.10 -4.65 1.97; H11 0.76 -5.56 2.46; C12 0.18 -3.48 1.89; H13 -0.70 -3.50 2.53; C14 1.05 -2.27 1.90; H15 1.01 -1.69 2.85; C16 2.49 -2.78 1.87; H17 3.24 -2.17 2.38; C18 0.62 -1.75 6.76; H19 0.98 -2.68 7.21; H20 1.25 -0.92 7.13; H21 -0.41 -1.57 7.11; C22 0.68 -1.84 5.23; H23 1.72 -2.05 4.92; H24 0.06 -2.68 4.89; C25 0.22 -0.56 4.60; C26 1.04 0.57 4.27; H27 2.13 0.61 4.34; C28 0.19 1.63 3.86; H29 0.50 2.63 3.58; C30 -1.16 1.15 3.89; H31 -2.05 1.72 3.64; C32 -1.13 -0.20 4.35; H33 -2.00 -0.85 4.48; H34 -1.35 -1.06 1.62; H35 1.68 0.25 1.62; Mo(s) -0.61 -1.95 0.10; Mo(s) -1.66 0.61 -0.25; Mo(s) 1.11 0.76 -0.15; Mo(s) 2.87 -4.39 -0.02; Mo(s) 0.17 -4.45 -0.21; Mo(s) 1.99 -1.86 -0.20; C(l) -0.56 1.64 1.23; O(l) 2.14 -7.89 2.71; O(l) 4.31 -0.20 2.83"}, "doubts": ["Some of these results are doubtful; see the notes after them."], "notes_on_the_results": {"doubts": ["MoH2(EtCp)2* has a ring that lies on the surface, and holds its Mo by only one carbon, so it's well on the way to splitting.", "In rev-vdW-DF2 1 of 6 starts of MoH2(EtCp)2* didn't stay as they were. The lowest of those became MoH2(EtCp)* + (EtCp)*, 1.03 eV above the given state, which may be short-lived.", "MoH2(EtCp)2* on the clean face has a ring that lies on the slab, and holds its Mo by only one carbon, so it's well on the way to splitting.", "On PET-MAD 36 of 112 starts of MoH2(EtCp)2* on the clean face broke up, so it may split as it lands. Its state is only the lowest that stayed whole."]}, "run_times": ["a search for a fragment's layers with the learned potential PET-MAD (166 atoms): 9,360 s on 16 vCPUs (AMD EPYC).", "anneals by molecular dynamics, and relaxations with a learned potential, and not DFT (132 atoms): 78 s on one shared H100.", "relaxations with a learned potential, and not DFT, 2 runs (132 to 167 atoms): 2 s each on one shared H100.", "rev-vdW-DF2 relaxation of a slab in our DFT code, 10 runs (132 to 167 atoms): 332 to 1,979 s each on 16 vCPUs (AMD EPYC, Intel Xeon).", "rev-vdW-DF2 single point on a slab in our DFT code, with a search for lower electronic states, 3 runs (132 atoms): 73 to 453 s each on 16 vCPUs (AMD EPYC, Intel Xeon).", "a search for a fragment's poses with the learned potential PET-MAD (135 atoms): 2,221 s on 16 vCPUs (Intel Xeon).", "a search for a fragment's poses among spectators with the learned potential PET-MAD (167 atoms): 2,790 s on 16 vCPUs (AMD EPYC).", "a run of our DFT code that needed more memory, 3 runs (132 to 167 atoms): 203 to 490 s each on 16 vCPUs (AMD EPYC, Intel Xeon).", "rev-vdW-DF2 single point on a slab in our DFT code, with a search for lower electronic states, 4 runs (132 to 167 atoms): 299 to 1,333 s each on 32 vCPUs (AMD EPYC, Intel Xeon).", "r²SCAN+rVV10 single point on a slab in our DFT code, with a search for lower electronic states, 3 runs (132 to 167 atoms): 353 to 429 s each on 16 vCPUs (AMD EPYC).", "optB88-vdW single point on a slab in our DFT code, with a search for lower electronic states, 3 runs (132 to 167 atoms): 128 to 204 s each on 16 vCPUs (AMD EPYC, Intel Xeon).", "RPBE single point on a slab in our DFT code, with a search for lower electronic states, 3 runs (132 to 167 atoms): 118 to 350 s each on 16 vCPUs (AMD EPYC, Intel Xeon).", "rev-vdW-DF2 force constants of an adsorbate by finite differences in our DFT code, 6 runs (167 atoms): 1,296 to 2,980 s each on 16 vCPUs (AMD EPYC, Intel Xeon).", "rev-vdW-DF2 relaxation with a molecule's height held in our DFT code, with the learned potential PET-MAD choosing the steps, 2 runs (167 atoms): 950 to 2,058 s each on 16 vCPUs (Intel Xeon).", "r²SCAN+rVV10 single point on a slab in our DFT code, with a search for lower electronic states (167 atoms): 428 s on 32 vCPUs (AMD EPYC).", "optB88-vdW single point on a slab in our DFT code, with a search for lower electronic states (167 atoms): 395 s on 32 vCPUs (AMD EPYC).", "RPBE single point on a slab in our DFT code, with a search for lower electronic states (167 atoms): 380 s on 32 vCPUs (AMD EPYC)."]}